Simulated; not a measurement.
{"material": "amorphous Al₂₅Zn₉Te₆₆ oxide", "family": "optical oxide films and glasses", "design": {"base": "Te", "second": "Zn", "second_percent": 9, "third": "Al", "third_percent": 25, "fourth": null, "fourth_percent": 0}, "nominal_atomic_percent": {"Al": 8.98, "O": 64.09, "Te": 23.7, "Zn": 3.23}, "method": "One cell of this glass, which learned potentials quenched from the melt and DFT then relaxed. One cell's values scatter about the glass's. Springs kept the hot anions from pairing. So fast a quench leaves more disorder than a real glass has, and the composition may really crystallise or unmix. VASP then calculated the cells in r²SCAN+rVV10 at one k-point, without spin. A cell counts as relaxed if no force is over 0.15 eV/Å. A learned potential proposes how the ions follow a strain or a field, and directions in which it slides are pinned. That can leave one cell's modulus a fifth too high. The moduli are Voigt's averages, an upper bound. Neighbours are counted within 1.32 times the cation's usual distance to its three nearest anions, and their means are over the cations. The mean bond length averages each kind of bond's median. The formation energy is from the elements' crystals and molecules, whose runs had their own cutoff and k-meshes, with no correction. The electrons' responses are plain r²SCAN's. The spectrum is of independent electrons on a finer mesh, with the empty bands raised by HSE06's shift. Tauc's line is fitted where α is 30,000 to 200,000 per cm, and no gap is given where it ends well below the cells' lowest transitions. The index is at 633 nm, from ε∞ in a finite field, with that spectrum's dispersion.", "check_against_measurements": {"summary": "Against measurements on dense films and bulk glasses of oxides and oxynitrides, this method's mean error, and its root-mean-square error in a change, were: density 1% low and 5% (45 cases); Young's modulus 18% low and 21% (29 cases); index 1% high and 3% (34 cases); dielectric constant κ 3% low and 37% (76 cases); Tauc gap 13% low and 23% (31 cases, and 1 with no value). Over amorphous materials of all sorts, they were 1% high and 2% for 50 bond lengths, and 1% high and 13% for 53 coordination numbers. No formation energy or thermal conductivity was compared.", "properties": {"density": {"bar": "met", "least_change_taken_as_resolved": "12%"}, "Young's modulus": {"bar": "missed, with an error in a change of 21% (23% among films), against a bar of 11% and 64% for predicting no change", "least_change_taken_as_resolved": "26%"}, "refractive index": {"bar": "missed, with an error in a change of 4.1% among films, against a bar of 3.5% and 19% for predicting no change", "least_change_taken_as_resolved": "7%"}, "dielectric constant κ": {"bar": "missed, with an error in a change of 37% (45% among films), against a bar of 15% and 90% for predicting no change", "least_change_taken_as_resolved": "57%"}, "Tauc gap": {"bar": "missed, with an error in a change of 23%, against a bar of 9% and 39% for predicting no change", "least_change_taken_as_resolved": "26%"}, "mean bond length": {"bar": "missed, with an error in a change of 2.7% among films, against a bar of 2% and 22% for predicting no change", "least_change_taken_as_resolved": "4%"}, "mean coordination number": {"bar": "missed, with an error in a change of 13% (15% among films), against a bar of 10% and 69% for predicting no change", "least_change_taken_as_resolved": "17%"}}}, "atoms_in_the_cell": {"Al": 10, "O": 66, "Te": 24, "Zn": 3}, "density_g_per_cm3": 5.017, "youngs_modulus_gpa": 59.064, "mean_coordination": 4.054, "mean_bond_length_angstrom": 1.898, "formation_energy_ev_per_atom": -1.629, "static_dielectric_constant": 17.248, "refractive_index": 2.031, "tauc_gap_ev": 3.746, "bulk_modulus_gpa": 40.83, "shear_modulus_gpa": 23.459, "electronic_dielectric_constant": 3.922, "hse06_gap_between_levels_at_gamma_ev": 3.431, "failures": [], "structure_from_the_learned_potential": {"cubic_cell_side_angstrom": 11.358, "positions_angstrom": {"Al": [[3.052, 2.165, 8.284], [0.588, 0.12, 6.618], [2.0, 6.73, 2.938], [0.603, 8.748, 8.256], [10.916, 8.496, 3.456], [6.323, 9.363, 1.529], [1.797, 10.885, 3.503], [6.638, 3.127, 3.613], [10.937, 4.625, 3.359], [0.997, 7.215, 5.851]], "O": [[0.912, 0.524, 4.888], [4.288, 1.976, 1.538], [11.128, 2.998, 3.911], [2.078, 3.675, 8.314], [10.189, 1.801, 1.456], [5.138, 5.171, 5.839], [7.629, 4.192, 4.636], [9.388, 4.655, 2.486], [4.945, 8.581, 5.647], [3.984, 11.178, 10.624], [0.912, 5.293, 2.479], [1.15, 1.0, 2.5], [10.122, 3.449, 6.558], [11.352, 1.329, 7.822], [10.107, 7.602, 2.172], [7.753, 7.162, 5.888], [8.026, 9.465, 1.932], [10.694, 9.617, 9.056], [0.556, 9.808, 2.911], [7.491, 10.408, 5.723], [2.361, 1.028, 6.982], [4.699, 9.15, 8.853], [1.325, 9.978, 7.211], [3.992, 2.863, 6.653], [4.813, 4.869, 8.87], [10.167, 10.994, 6.329], [8.065, 5.781, 0.265], [1.79, 7.911, 9.27], [8.091, 1.218, 11.144], [2.576, 7.705, 6.384], [2.864, 10.207, 4.8], [8.449, 9.89, 10.461], [10.653, 4.65, 11.259], [6.726, 0.143, 8.954], [7.009, 3.028, 9.552], [11.141, 7.796, 6.985], [9.939, 2.933, 9.402], [2.351, 3.234, 4.873], [5.542, 9.39, 3.121], [6.061, 7.311, 1.68], [3.154, 10.864, 2.208], [4.085, 6.944, 10.426], [4.839, 3.244, 3.753], [10.021, 5.548, 4.694], [7.457, 2.221, 2.305], [5.83, 9.05, 11.169], [6.736, 1.618, 4.636], [6.66, 4.787, 2.39], [1.634, 7.485, 1.342], [2.1, 1.448, 9.615], [3.133, 5.408, 3.891], [3.362, 7.873, 3.26], [0.712, 5.475, 6.129], [9.658, 8.932, 4.574], [4.144, 5.004, 1.436], [10.415, 7.133, 10.708], [10.475, 9.624, 0.571], [4.921, 0.252, 6.181], [5.888, 11.115, 1.284], [7.544, 7.996, 8.526], [1.281, 10.602, 11.057], [7.361, 5.242, 7.929], [11.232, 5.157, 8.663], [4.742, 2.1, 8.896], [1.852, 5.309, 10.492], [0.801, 7.444, 4.15]], "Te": [[2.449, 0.718, 11.323], [2.88, 6.284, 9.144], [3.256, 1.563, 5.38], [10.112, 10.765, 10.401], [6.145, 1.362, 10.261], [0.741, 3.768, 9.72], [8.981, 8.321, 0.767], [10.29, 5.392, 6.764], [9.367, 5.63, 10.207], [9.644, 2.059, 7.803], [6.561, 6.929, 7.315], [4.797, 0.427, 2.609], [5.984, 3.731, 8.009], [5.999, 5.646, 0.79], [9.142, 9.394, 6.292], [8.606, 2.695, 0.893], [10.852, 1.26, 3.341], [5.088, 7.733, 3.911], [3.392, 3.71, 2.597], [3.317, 4.793, 5.825], [6.719, 0.734, 6.273], [3.37, 9.476, 6.473], [8.238, 5.666, 3.649], [3.997, 9.06, 10.569]], "Zn": [[6.763, 9.554, 9.38], [1.11, 9.248, 1.067], [0.449, 6.169, 0.646]]}}, "structure_relaxed_by_dft": {"cubic_cell_side_angstrom": 11.491, "positions_angstrom": {"Al": [[3.076, 2.146, 8.379], [0.655, 0.137, 6.661], [1.974, 6.81, 3.007], [0.61, 8.907, 8.336], [11.053, 8.621, 3.52], [6.35, 9.438, 1.536], [1.81, 11.026, 3.542], [6.727, 3.168, 3.618], [11.06, 4.665, 3.428], [0.986, 7.344, 5.937]], "O": [[0.919, 0.521, 4.917], [4.327, 1.971, 1.576], [11.329, 3.026, 3.915], [2.097, 3.657, 8.431], [10.228, 1.768, 1.535], [5.15, 5.205, 5.833], [7.735, 4.2, 4.666], [9.507, 4.722, 2.569], [4.965, 8.689, 5.659], [4.008, 11.295, 10.76], [0.879, 5.392, 2.557], [1.098, 0.969, 2.509], [10.222, 3.549, 6.658], [0.067, 1.437, 7.757], [10.185, 7.761, 2.249], [7.863, 7.13, 6.007], [8.065, 9.576, 1.909], [10.845, 9.743, 9.198], [0.598, 9.896, 2.963], [7.657, 10.608, 5.759], [2.435, 1.022, 7.015], [4.759, 9.309, 8.975], [1.364, 10.126, 7.296], [4.025, 2.891, 6.755], [4.777, 4.896, 8.924], [10.342, 11.101, 6.465], [8.213, 5.856, 0.322], [1.78, 8.012, 9.323], [8.153, 1.234, 11.272], [2.588, 7.839, 6.412], [2.876, 10.349, 4.872], [8.554, 9.984, 10.539], [10.799, 4.696, 11.402], [6.79, 0.17, 9.059], [7.012, 3.072, 9.711], [11.269, 7.975, 7.054], [10.158, 2.907, 9.495], [2.49, 3.247, 4.886], [5.544, 9.435, 3.121], [6.166, 7.375, 1.675], [3.175, 11.039, 2.278], [4.096, 7.049, 10.465], [4.932, 3.282, 3.753], [10.138, 5.556, 4.803], [7.472, 2.261, 2.268], [5.888, 9.134, 11.287], [6.837, 1.652, 4.657], [6.794, 4.865, 2.43], [1.615, 7.565, 1.401], [2.114, 1.337, 9.662], [3.15, 5.449, 3.91], [3.34, 7.946, 3.356], [0.714, 5.606, 6.256], [9.806, 9.109, 4.639], [4.294, 5.021, 1.46], [10.556, 7.185, 10.906], [10.559, 9.748, 0.595], [5.052, 0.306, 6.243], [5.872, 11.181, 1.293], [7.591, 8.119, 8.595], [1.323, 10.671, 11.204], [7.361, 5.32, 8.122], [11.375, 5.172, 8.766], [4.766, 2.119, 9.025], [1.855, 5.408, 10.572], [0.769, 7.528, 4.226]], "Te": [[2.445, 0.687, 11.389], [2.855, 6.401, 9.232], [3.391, 1.589, 5.472], [10.197, 10.852, 10.535], [6.174, 1.374, 10.35], [0.784, 3.829, 9.821], [9.086, 8.431, 0.831], [10.43, 5.467, 6.864], [9.515, 5.696, 10.405], [9.845, 2.104, 7.87], [6.648, 7.004, 7.412], [4.836, 0.432, 2.618], [6.017, 3.794, 8.153], [6.151, 5.705, 0.828], [9.278, 9.555, 6.35], [8.69, 2.665, 0.899], [10.99, 1.282, 3.408], [5.081, 7.817, 3.949], [3.492, 3.761, 2.609], [3.351, 4.831, 5.844], [6.853, 0.79, 6.291], [3.399, 9.583, 6.503], [8.357, 5.695, 3.742], [4.073, 9.174, 10.68]], "Zn": [[6.84, 9.686, 9.483], [1.103, 9.343, 1.104], [0.463, 6.212, 0.695]]}}, "run_times": ["melt and quench on the learned potential PET-MAD-S 1.6 (with VASP's single points, to correct its pressure), 6 runs (98 to 103 atoms): 4,804 to 7,958 s each on 4 vCPUs (AMD EPYC, Intel Xeon).", "r²SCAN+rVV10 relaxation in VASP, 6 runs (98 to 103 atoms): 884 to 2,756 s each on 16 vCPUs (AMD EPYC, Intel Xeon).", "r²SCAN response to a field in VASP, 4 runs (98 to 103 atoms): 716 to 1,842 s each on 16 vCPUs (AMD EPYC, Intel Xeon).", "r²SCAN+rVV10 force constants in VASP, 4 runs (98 to 103 atoms): 940 to 1,169 s each on 16 vCPUs (AMD EPYC, Intel Xeon).", "r²SCAN+rVV10 elastic constants in VASP, 6 runs (98 to 103 atoms): 1,829 to 2,573 s each on 16 vCPUs (AMD EPYC, Intel Xeon).", "HSE06 levels in VASP, 4 runs (98 to 103 atoms): 194 to 229 s each on 16 vCPUs (AMD EPYC).", "r²SCAN optical spectrum in VASP, 4 runs (98 to 103 atoms): 561 to 798 s each on 16 vCPUs (AMD EPYC, Intel Xeon)."]}